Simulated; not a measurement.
{"formula": "Ba(OH)Cl·4H2O", "space_group": "P-1", "property": "spin–orbit splittings at the band edges", "method": {"name": "r²SCAN with spin–orbit coupling", "program": "dft", "known_error": "In our tests on 11 semiconductors with no atom heavier than tellurium, r²SCAN's split-off energies were typically 5% under the measured ones (in Carrier and Wei, arXiv:cond-mat/0403409), while its gaps are usually too narrow, and its spin splittings have had only one test against measurement (Sakano et al., arXiv:1205.3005)."}, "notes": ["The bands, and so the gap, were made self-consistent with spin–orbit coupling, with no atom moved.", "The crystal has an inversion, which with time reversal keeps every level twofold, so no band's spins are split.", "Coordinates of k are in the reciprocal axes of the conventional cell.", "The remaining notes are on the crystal's structure and ground state.", "The gap in r²SCAN+rVV10 is typically 20 to 30% too narrow, by our tests."], "structure": {"cell": {"a": 6.22, "b": 7.213, "c": 7.913, "alpha": 90.55, "beta": 72.41, "gamma": 89.85}, "sites": [["Ba", "2i", 0.1736, 0.4401, 0.2194], ["O", "2i", 0.162, 0.6729, 0.9322], ["O", "2i", 0.1909, 0.6826, 0.4989], ["O", "2i", 0.2047, 0.3095, 0.6695], ["O", "2i", 0.4504, 0.3186, 0.8925], ["O", "2i", 0.4898, 0.284, 0.3528], ["H", "2i", 0.1413, 0.7953, 0.9874], ["H", "2i", 0.1239, 0.192, 0.6881], ["H", "2i", 0.1736, 0.8022, 0.4489], ["H", "2i", 0.2991, 0.6851, 0.8252], ["H", "2i", 0.3163, 0.3027, 0.5457], ["H", "2i", 0.3188, 0.6991, 0.5524], ["H", "2i", 0.3623, 0.313, 0.8068], ["H", "2i", 0.47, 0.7996, 0.12], ["H", "2i", 0.4629, 0.1553, 0.3306], ["Cl", "2i", 0.1685, -0.006, 0.2149]], "relaxed_in": "r²SCAN+rVV10", "starting_structure": "a guess, made by putting other elements into a known structure and scaling its cell"}, "values": {"r²SCAN_gap_without_the_coupling_eV": 5.33, "r²SCAN_gap_with_the_coupling_eV": 5.33, "valence_top_at": "near k = (0.5, 0.06, 0.31)", "conduction_bottom_at": "Γ", "valence_spin_splitting_meV": 0, "valence_spin_splitting_coefficient_α_eV_Å": 0, "conduction_spin_splitting_meV": 0, "conduction_spin_splitting_coefficient_α_eV_Å": 0}, "ground_state": {"method": "r²SCAN+rVV10", "program": "dft", "energy_above_hull_meV_per_atom": 7, "magnetic_order": "none"}, "notes_on_the_results": {"notes": ["Without the coupling, neither edge is a threefold level that lies clear of the other bands, so no split-off energy is given."]}, "run_times": {"this_property": ["r²SCAN single point, 2 runs (32 atoms): 9 s (32 k-points) and 43 s (120 k-points) on 16 vCPUs (Intel Xeon).", "r²SCAN single point with band energies, 2 runs (32 atoms, 32 k-points): 10 s (bands at 30 k-points) and 22 s (bands at 113 k-points) on 16 vCPUs (Intel Xeon).", "r²SCAN+SOC single point with band energies (32 atoms, 32 k-points, with a search for the band edges over many further k-points): 36 s on 16 vCPUs (Intel Xeon).", "Together these used 32 vCPU-minutes."]}}